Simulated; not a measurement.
{"formula": "Nb5VMo6", "space_group": "Immm", "property": "plasma frequency and Fermi velocity", "method": {"name": "r²SCAN", "program": "The DFT code and BoltzTraP2 26.3.1", "known_error": "In our tests on 28 metals, its plasma frequencies missed the measured ones by 13% in the median and were mostly too high, most of all in the magnets Fe and FeSn, at 1.7 and 2.6 times the measured."}, "notes": ["BoltzTraP2 interpolated the bands from 3306 irreducible k-points. The sums over the Fermi surface are at 300 K, without spin–orbit coupling. The plasma frequency is Drude's, unscreened. All electrons are taken to have one mean free path λ, which isn't calculated. Correlations that make electrons heavier are left out."], "structure": {"cell": {"a": 4.518, "b": 6.389, "c": 13.548}, "sites": [["Nb", "2a", 0, 0, 0], ["Nb", "4i", 0, 0, 0.3352], ["Nb", "4j", 0.5, 0, 0.1666], ["V", "2d", 0.5, 0, 0.5], ["Mo", "4h", 0, 0.2455, 0.5], ["Mo", "8l", 0, 0.2523, 0.1647]], "relaxed_in": "r²SCAN", "starting_structure": "a calculated one from the Alexandria database"}, "values": {"plasma_frequency_eV": 7.48, "rms_fermi_velocity_1e5_m_per_s": 7.81, "resistivity_times_mean_free_path_1e-16_ohm_m2": 7.19, "lowest_plasma_frequency_eV": 6.93, "highest_plasma_frequency_eV": 8.04, "resistivity_times_mean_free_path_along_best_axis_1e-16_ohm_m2": 6.31, "resistivity_times_mean_free_path_along_worst_axis_1e-16_ohm_m2": 8.34}, "ground_state": {"method": "r²SCAN", "program": "dft", "energy_above_hull_meV_per_atom": 19, "magnetic_order": "none"}, "notes_on_the_results": {"notes": ["The plasma frequency is 8.04 eV along b, 7.44 along c and 6.93 along a, with a root mean square of 7.48. On their own k-mesh, these sums have 0.57 states per eV and atom at the Fermi level.", "The resistivity times λ is 6.31 × 10⁻¹⁶ Ω m² along b, 7.20 along c and 8.34 along a, with a harmonic mean of 7.19."]}, "run_times": {"this_property": ["r²SCAN single point with band energies, 12 runs (12 atoms, 240 k-points): from 10 s (bands at 77 k-points) to 45 s (bands at 1,102 k-points) on 16 vCPUs, summing to 4.9 min.", "BoltzTraP2, band interpolation and Boltzmann transport, 4 runs (12 atoms): from 9 s (11 bands, 77 irreducible k-points) to 18 s (13 bands, 1,178 irreducible k-points) on 4 vCPUs (AMD EPYC), summing to 54 s.", "BoltzTraP2, band interpolation and Boltzmann transport (12 atoms, 13 bands, 3,306 irreducible k-points): 55 s on 32 vCPUs (AMD EPYC).", "Together these used 1.8 vCPU-hours."]}}